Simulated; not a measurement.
{"formula": "Ba2CrTaO6", "space_group": "P6_3/mmc", "property": "magnetic ground state among collinear orders", "method": {"name": "r²SCAN+U (U = 1 eV on Cr)", "program": "dft", "known_error": "On oxides and halides with a U in our tests, it told rightly whether a magnet has a net moment or is an antiferromagnet in 158 of 184, missed measured ordered moments by 0.3 μB on average, and gave an order to 10 of 11 that really have none. Its competing phases and elements may have used one too. Put on one zero, their energies agreed within 0.13 meV per atom in nine of ten, but about one magnetic run in fifty ended in another state."}, "notes": ["The moments are spins alone, and a site's is that within a sphere whose radius is about 0.4 of its atom's shortest bond.", "The values with spin–orbit coupling rest on a further run, with no atom moved and the spins started along c. All the others leave it out.", "In our tests on oxides, the gap in r²SCAN with a U missed measured ones by 0.5 eV on average, and was about as often too wide as too narrow."], "caution": "Some of these results are doubtful; see the notes after them.", "structure": {"cell": {"a": 5.749, "c": 18.85}, "sites": [["Ba", "2a", 0, 0, 0], ["Ba", "2c", "1/3", "2/3", 0.25], ["Ba", "4f", "1/3", "2/3", 0.6416], ["Cr", "4e", 0, 0, 0.1829], ["Ta", "4f", "1/3", "2/3", 0.064], ["O", "6g", 0.5, 0, 0], ["O", "6h", 0.8496, 0.6992, 0.25], ["O", "12k", 0.1699, 0.3398, 0.1209]], "relaxed_in": "r²SCAN+U (U = 1 eV on Cr)", "starting_structure": "a calculated one from the Materials Project"}, "values": {"magnetic_order": "antiferromagnetic", "kind_of_order_is_decided_in_this_method": true, "net_moment_μB_per_formula_unit": 0.0, "site_moments_μB": {"Cr": [2.35, -2.35]}, "with_spin_orbit": {"sizes_of_spin_moments_μB": {"Cr": 2.35}}, "without_it_on_the_same_k_points": {"sizes_of_spin_moments_μB": {"Cr": 2.35}}, "list_of_orders": [{"order": "spins opposed in all of the Cr–Cr pairs at 2.58 Å, 2/3 at 5.75 Å and none at 6.87 Å", "energy_meV_per_magnetic_atom": -48}, {"order": "the ground state's order (spins opposed in all of the Cr–Cr pairs at 2.58 Å, 2/3 at 5.75 Å and all at 6.87 Å)", "energy_meV_per_magnetic_atom": -48}, {"order": "spins opposed in all of the Cr–Cr pairs at 2.58 Å, none at 5.75 Å and all at 6.87 Å", "energy_meV_per_magnetic_atom": -43}, {"order": "spins opposed in all of the Cr–Cr pairs at 2.58 Å, none at 5.75 Å and none at 6.87 Å", "energy_meV_per_magnetic_atom": -42}, {"order": "parallel spins", "energy_meV_per_magnetic_atom": 0}]}, "ground_state": {"method": "r²SCAN+U", "program": "dft", "energy_above_hull_meV_per_atom": 0}, "notes_on_the_results": {"notes": ["By their coarse meshes of k-points, the list's energies can be several meV off.", "Spins are opposed in all of the Cr–Cr pairs at 2.53 Å.", "This is the lowest state found from ten collinear starts. The list's distances and energies, per Cr, are from rougher runs with fewer k-points, on the structure relaxed from parallel spins. With the two compared states relaxed and with the full k-points, this state lies 57 meV per Cr below parallel spins. The order that is lowest in the list has no final run to set against this one, so the pattern of the opposed spins is in doubt. The list leaves out further states, from −22 up."]}}